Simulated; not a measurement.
{"formula": "CrSi2", "space_group": "P6_222", "property": "point defect", "of": {"defect": "In on Si's site"}, "method": {"name": "r²SCAN supercell at one k-point, searched from several starting structures in PBEsol, corrected for its size, and set against HSE06's band edges", "program": "VASP 6.6.1, with our DFT code for the band edges and the permittivity, and pydefect 0.10.1 for the correction", "known_error": "Twenty-four acceptors' levels were 0.26 eV from measured ones on average, and mostly too deep; formation energies were 0.5 eV off for Schottky and Frenkel pairs, nearly all in halides, and a like calculation of neutral oxygen vacancies was 0.8 eV off."}, "notes": ["Charges from +1 to −1 were calculated, in a supercell of 72 atoms whose images lie 9.9 Å apart. There, at one mean-value k-point, away from Γ, VASP relaxed six defect structures with PBEsol, and then, with r²SCAN, the best at each charge that the defect held. A relaxation stops, often at its first step in the second functional, once it is predicted to gain under 4 meV more in the first or 8 meV in the second, and that gain is counted. One that runs out of steps may have up to 50 meV left. The size correction (after Kumagai and Oba) uses a static permittivity of 49 to 56 by axis.", "Only the nearest neighbours are listed, so longer bonds may be left out.", "The remaining notes are on the crystal's structure and ground state.", "A real form can lie above another if it is made at high pressure or temperature. DFT can also misrank two forms, as r²SCAN puts rutile above anatase, and hcp Co above bcc.", "r²SCAN puts the magnetic metals Cr, Fe and Co too low in energy beside many of their compounds, so one that has been made can seem unstable, most of all where that element is among its competing phases.", "In an intermetallic compound, boride, carbide or silicide of a transition metal, the gap in r²SCAN can be too wide as well as too narrow."], "caution": "Some of these results are doubtful; see the notes after them.", "values": {"host_band_gap_eV": 1.38, "stable_charges": [0, -1], "further_charges_may_be_stable": true, "transition_levels": [{"charges": "0/-1", "above_valence_band_eV": null, "below_conduction_band_eV": null}], "formation_energy_with_fermi_level_at_valence_band_top_eV": {"0": null, "-1": 3.06}, "formation_energy_with_fermi_level_in_mid_gap_eV": 2.38, "growth_for_these_energies": {"favours_the_defect": "most", "chemical_potentials_from_elements_at_0_K_eV": {"In": 0.0, "Si": -0.28}, "in_equilibrium_with": ["elemental In", "solid Cr₅Si₃ (structure by analogy)"]}}, "structure": {"cell": {"a": 4.365, "c": 6.314}, "sites": [["Cr", "3c", 0.5, 0, 0], ["Si", "6i", 0.1662, 0.3324, 0]], "relaxed_in": "r²SCAN", "starting_structure": "a measured one from the Crystallography Open Database"}, "ground_state": {"method": "r²SCAN", "program": "our DFT code", "energy_above_hull_meV_per_atom": 21, "magnetic_order": "none"}, "notes_on_the_results": {"notes": ["Aligned by the mean electrostatic potential, HSE06's valence-band top lies 0.40 eV below r²SCAN's, and its conduction-band bottom 0.38 eV above r²SCAN's, whose gap is 0.60 eV with the supercell's settings. Unless it is said below, a deep level stays put while those edges move, so its depth changes by that edge's shift.", "The level (0/−1) isn't settled: at a charge of 0, not every starting structure settled in the search for a distortion that traps its hole. It isn't known whether the defect can turn positive.", "At a charge of −1, it has 9 Si at 2.54 to 3.03 Å and 5 Cr at 2.56 to 2.63 Å, where Si had 5 Cr at 2.45 to 2.52 Å and 9 Si at 2.45 to 3.04 Å.", "These further numbers aren't settled. With a calculated band mass of 1.1 free-electron masses, a hydrogen-like model would bind the hole at a charge of 0 by under 0.01 eV.", "These numbers aren't settled, and are only for information. With the Fermi level at the valence-band top, the formation energy came out at 3.06 eV or less at a charge of 0. A bound isn't a run's energy, but that of the next charge with a weakly bound carrier added.", "The remaining notes are on the crystal's structure and ground state.", "The crystal lies 21 meV per atom above another structure of this formula, one from the Materials Project in space group I4/mmm."]}, "run_times": {"this_property": ["Our DFT code, r²SCAN single point (9 atoms, 108 k-points): 5 s on 4 vCPUs (AMD EPYC).", "Our DFT code, HSE06 single point with band energies (9 atoms, 180 k-points, bands at 2 k-points): 39 s on 16 vCPUs (AMD EPYC).", "Our DFT code, r²SCAN single point with band energies (9 atoms, 245 k-points, bands at 4 k-points): 5 s on 4 vCPUs (AMD EPYC).", "Our DFT code, r²SCAN DFPT Γ-point phonons, permittivity and Born charges with their ground state (9 atoms, 486 k-points, 486-point k-mesh for the density and further k-points of its own for the field's response): 30 s on 16 vCPUs (AMD EPYC).", "pydefect, finite-size charge corrections, 5 runs: 2 to 3 s each on 4 vCPUs (AMD EPYC), summing to 13 s.", "Its runs, timed or not, include those on the perfect crystal, and any on an element, but not those behind its hull of competing phases."]}}